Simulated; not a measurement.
{"formula": "Ti2NbIr", "space_group": "P4_2/mmc", "property": "altermagnetism and spin splitting", "method": {"name": "r²SCAN", "program": "The DFT code and BoltzTraP2 26.3.1", "known_error": "Its classing of a given order agreed with a second analysis for all 137 antiferromagnets in our tests, and r²SCAN overstated the largest splitting by 40% in the one metal that we set against photoemission (Yang et al., arXiv:2405.12575)."}, "caution": "The crystal's structure or ground state is in some doubt; see the notes after the results.", "values": {"is_altermagnet": true, "largest_spin_moment_within_a_sphere_μB": 0.34, "wave_type": "d", "mean_splitting_in_the_top_1_eV_of_filled_states_eV": 0.072, "mean_splitting_in_the_bottom_1_eV_of_empty_states_eV": 0.12, "largest_splitting_in_those_filled_states_eV": 0.76, "largest_spin_polarisation_of_a_current_percent": null, "is_clearly_below_other_sorts_of_order": false, "best_other_order_less_best_altermagnet_meV_per_magnetic_atom": 2.8}, "structure": {"cell": {"a": 5.071, "c": 5.02}, "sites": [["Ti", "4j", 0.2492, 0, 0], ["Nb", "2f", 0.5, 0.5, 0.25], ["Ir", "2c", 0, 0.5, 0]], "relaxed_in": "r²SCAN", "starting_structure": "a calculated one from the Open Quantum Materials Database"}, "ground_state": {"method": "r²SCAN", "program": "dft", "energy_above_hull_meV_per_atom": 0, "magnetic_order": "antiferromagnetic", "kind_of_order_is_decided_in_this_method": false}, "notes_on_the_results": {"notes": ["In the calculated order, spins are parallel out to 2.54 Å, and opposed in all of the Ti–Ti pairs at 3.08 Å. The real crystal's pattern can be another.", "It is an altermagnet, of d-wave type. No translation or inversion takes one spin's atoms to the other's, but a fourfold screw rotation does. So the two spins' bands are split, with a sign that changes across two surfaces through Γ. Of the orders that were searched, the best that isn't an altermagnet lies within 4 meV per Ti of it, which is too close to rank. An order that alternates from cell to cell is no altermagnet. For each of the 5 distinct ways to double the cell, the one that is most like this order was also run, with no atom moved from this order's own relaxed structure. The lowest of those, which alternates across the (001) planes, lies within 4 meV per Ti of it, which is too close to rank. The energy that is given for the best other order counts the lowest of the doubled cells too.", "The splittings leave out spin–orbit coupling, and are between each band and the same band of the other spin at its k-point. A mean splitting is over a mesh of 1,009 k-points that is skewed to keep off the planes where symmetry allows no splitting. The largest splitting found in the top 1 eV of the filled states is 0.76 eV, between −1.07 and −0.31 eV from the Fermi level, at X. Bands are paired in order of energy, which understates a splitting where they cross. By BoltzTraP2, at 300 K and with one relaxation time for both spins, a current is polarised by 5% at most, which is less than the k-mesh resolves.", "The remaining notes are on the crystal's structure and ground state.", "The magnetic order is undecided, since the lowest states are too close to rank with confidence. DFT often gives a metal weak moments that the real one lacks, so this one's may not be real."]}, "run_times": {"this_property": ["r²SCAN single point with band energies (8 atoms, 686 k-points, bands at 504 k-points, spin-polarised): 28 s on 16 vCPUs (Intel Xeon).", "BoltzTraP2, band interpolation and Boltzmann transport for one spin (8 atoms, 9 bands, 250 irreducible k-points): 2 s on 16 vCPUs (Intel Xeon).", "r²SCAN single point, 4 runs (spin-polarised): from 42 s (8 atoms, 288 k-points) to 78 s (16 atoms, 144 k-points) on 4 vCPUs (Intel Xeon), summing to 3.8 min.", "r²SCAN single point, 2 runs (16 atoms, 144 k-points, spin-polarised): 26 to 35 s each on 16 vCPUs (Intel Xeon).", "Together these used 39 vCPU-minutes."]}}